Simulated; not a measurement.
{"formula": "ZrS2", "space_group": "P-3m1", "property": "Seebeck coefficient against doping and temperature", "of": {"carriers": "electrons"}, "method": {"name": "Boltzmann equation at a constant relaxation time, on HSE06's bands with spin–orbit coupling, as our own script fitted them to its levels and r²SCAN's", "program": "The DFT code and BoltzTraP2 26.3.1", "known_error": "In our only tests with gaps over 1 eV in r²SCAN, on three oxides and TiCoSb, whose gaps reach 2.2 eV, it fell short of all 14 measured coefficients, typically by a third."}, "notes": ["BoltzTraP2 interpolated the bands from 342 k-points that symmetry leaves distinct, and misses further points near the edges by about 2 meV.", "Each mass is that of one parabolic band with as many electrons and the same conductivity or Seebeck coefficient.", "The values without an axis are for grains of all orientations side by side.", "While one sign of carrier conducts, the coefficient depends on how the relaxation time changes with energy, and not on its length. The second set of values has scattering in proportion to the density of states, which in doped crystals missed measurements by more, nearly always falling short, and sometimes had the wrong sign.", "Doping only moves the Fermi level in the static crystal's bands, which is crude at 10²¹ per cm³. Phonon drag and polarons are left out, and whether the crystal can be so doped or so heated isn't calculated.", "The remaining notes are on the crystal's structure and ground state.", "The gap in r²SCAN+rVV10 is typically 20 to 30% too narrow, by our tests."], "caution": "Some of these results are doubtful; see the notes after them.", "structure": {"cell": {"a": 3.674, "c": 5.86}, "sites": [["Zr", "1a", 0, 0, 0], ["S", "2d", "1/3", "2/3", 0.2462]], "relaxed_in": "r²SCAN+rVV10", "starting_structure": "a calculated one from the Materials Project"}, "values": {"net_doping_per_cm3": [1e+18, 1e+19, 1e+20, 1e+21], "seebeck_coefficient_microvolt_per_K": {"300 K": [-598, -401, -213, -82], "600 K": [-704, -506, -311, -140], "900 K": [-760, -562, -365, -180]}, "seebeck_coefficient_with_scattering_by_density_of_states_microvolt_per_K": {"300 K": [-534, -338, -155, -42], "600 K": [-636, -438, -245, -96], "900 K": [-700, -502, -307, -138]}, "seebeck_coefficient_by_axis_microvolt_per_K": {"a": {"300 K": [-601, -404, -216, -85], "600 K": [-708, -510, -315, -143], "900 K": [-764, -566, -369, -182]}, "c": {"300 K": [-573, -375, -185, -36], "600 K": [-650, -452, -256, -78], "900 K": [-693, -497, -300, -113]}}, "conductivity_over_relaxation_time_1e18_per_ohm_m_s": {"300 K": [0.04, 0.4, 3.9, 36], "600 K": [0.037, 0.37, 3.7, 35], "900 K": [0.036, 0.36, 3.5, 34]}, "conductivity_over_relaxation_time_by_axis_1e18_per_ohm_m_s": {"a": {"300 K": [0.053, 0.53, 5.3, 52], "600 K": [0.052, 0.52, 5.2, 51], "900 K": [0.051, 0.5, 5.0, 49]}, "c": {"300 K": [0.012, 0.12, 1.1, 6.2], "600 K": [0.0082, 0.082, 0.78, 5.1], "900 K": [0.0059, 0.059, 0.57, 4.1]}}, "undoped_seebeck_coefficient_microvolt_per_K": {"900 K": -71}, "undoped_seebeck_coefficient_with_scattering_by_density_of_states_microvolt_per_K": {"900 K": 317}, "undoped_seebeck_coefficient_by_axis_microvolt_per_K": {"a": {"900 K": -582}, "c": {"900 K": 880}}, "undoped_conductivity_over_relaxation_time_1e18_per_ohm_m_s": {"900 K": 0.00066}, "undoped_conductivity_over_relaxation_time_by_axis_1e18_per_ohm_m_s": {"a": {"900 K": 0.00064}, "c": {"900 K": 0.00069}}, "undoped_carriers_of_each_sign_per_cm3": {"900 K": 9600000000000000.0}, "fermi_level_above_the_conduction_band_bottom_eV": {"300 K": [-0.11, -0.05, 0.02, 0.14], "600 K": [-0.29, -0.17, -0.04, 0.12], "900 K": [-0.48, -0.3, -0.12, 0.09]}, "conductivity_mass_in_electron_masses": {"300 K": [0.71, 0.71, 0.72, 0.77], "600 K": [0.75, 0.75, 0.76, 0.8], "900 K": [0.79, 0.79, 0.79, 0.82]}, "seebeck_mass_in_electron_masses": {"300 K": [2.2, 2.3, 2.3, 2.9], "600 K": [2.5, 2.6, 2.6, 2.8], "900 K": [2.6, 2.6, 2.6, 2.7]}, "highest_power_factor_over_relaxation_time_1e10_W_per_m_K2_s": {"300 K": 25, "600 K": 69, "900 K": 110}, "doping_at_that_power_factor_per_cm3": {"300 K": 1e+21, "600 K": 1e+21, "900 K": 1e+21}, "seebeck_coefficient_at_that_power_factor_microvolt_per_K": {"300 K": -82, "600 K": -140, "900 K": -180}, "with_a_coefficient_of_at_least_100_microvolt_per_K": {"highest_power_factor_over_relaxation_time_1e10_W_per_m_K2_s": {"300 K": 24}, "doping_at_that_power_factor_per_cm3": {"300 K": 6e+20}, "seebeck_coefficient_at_that_power_factor_microvolt_per_K": {"300 K": -101}}, "gap_of_these_bands_eV": 1.66}, "ground_state": {"method": "r²SCAN+rVV10", "program": "dft", "energy_above_hull_meV_per_atom": 0, "magnetic_order": "none"}, "notes_on_the_results": {"notes": ["The bands are r²SCAN's, corrected by a fit to HSE06's own levels at 72 k-points. Near the edges the fit misses a point that is left out of it by about 2 meV, on average.", "The bands have a gap of 1.66 eV, against a gap of 1.17 eV in r²SCAN with spin–orbit coupling.", "Within 0.3 eV of their bottom, the conduction bands have minima at L (3 valleys). Valleys with a barrier of under 15 meV between them count as one.", "The undoped values hang on the gap, and the coefficient above all on the assumption that electrons and holes have the same relaxation time. At 900 K the two sets disagree even in its sign, so the bands alone don't settle it. At 900 K they hold only for a perfect crystal, since a real one's defects can outnumber so few carriers. At 900 K the coefficient can be tens of μV/K off, since the sums count no state over 18 kT from the Fermi level. At 300 and 600 K the gap is too wide for the sums to give them.", "The highest power factor is sought among the dopings of 10¹⁷ to 10²¹ per cm³ that give the coefficient the carriers' own sign, and leave the Fermi level within 0.5 eV of the gap. At 300, 600 and 900 K it is still rising at one of those limits. At 300 K its coefficient is under 100 μV/K in size, so the carriers' own conduction of heat would leave a poor thermoelectric."]}, "run_times": {"this_property": ["r²SCAN single point, 2 runs (3 atoms): 1 s (144 k-points) and 2 s (700 k-points) on 4 vCPUs (AMD EPYC).", "r²SCAN single point with band energies, 2 runs (3 atoms, 144 k-points): 2 s (bands at 127 k-points) and 2 s (bands at 41 k-points) on 4 vCPUs (AMD EPYC).", "r²SCAN+SOC single point with band energies, 5 runs (3 atoms, 144 k-points): from 7 s (bands at 6 k-points) to 17 s (bands at 80 k-points) on 4 vCPUs, summing to 59 s.", "r²SCAN+SOC single point with band energies (3 atoms, 144 k-points, bands at 204 k-points): 11 s on 16 vCPUs (AMD EPYC).", "Gaussian-process model of a hybrid's correction to the bands, 3 runs: 1 to 2 s each on 4 vCPUs (AMD EPYC), summing to 5 s.", "HSE06+SOC single point with band energies, 2 runs (3 atoms, 144 k-points, light settings): 3.6 min (bands at 28 k-points) and 5.2 min (bands at 20 k-points) on 16 vCPUs (AMD EPYC).", "BoltzTraP2, band interpolation and Boltzmann transport (3 atoms, 5 bands, 342 irreducible k-points): 10 s on 4 vCPUs (AMD EPYC).", "BoltzTraP2, band interpolation and search for valleys (3 atoms, 5 bands, 342 irreducible k-points): 7 s on 4 vCPUs (AMD EPYC).", "Together these used 2.5 vCPU-hours."]}}